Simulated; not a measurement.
{"formula": "Sc4Bi2SbSe", "space_group": "P2/m", "property": "electric field gradients and quadrupole couplings", "method": {"name": "r²SCAN+rVV10", "program": "dft", "known_error": "In our tests on 74 crystals, 83 quadrupole couplings of various elements lay typically 10% from the measured ones, and within 25% four times in five, though small ones can be far off."}, "notes": ["The gradients are for atoms at rest. Vzz is the tensor's principal value of largest size. A coupling is the size of eQVzz/h, for the isotope's tabulated quadrupole moment Q (Stone, IAEA, INDC(NDS)-0833, 2021, and for Bi arXiv:2503.19488). A site's number counts its element's sites in the structure's order. The gradients are calculated with harder PAW data than usual, which can change the gradients at elements other than Bi by about a tenth.", "Spin–orbit coupling is left out, which can move the gradients at and beside Bi and Sb. In our tests it moved some heavy elements' by next to nothing, and Bi's in Bi₂Se₃ by over half."], "caution": "Some of these results are doubtful; see the notes after them.", "structure": {"cell": {"a": 7.126, "b": 4.109, "c": 7.146, "beta": 109.3}, "sites": [["Sc", "2m", 0.2516, 0, 0.7387], ["Sc", "2n", 0.259, 0.5, 0.2636], ["Bi", "1a", 0, 0, 0], ["Bi", "1e", 0.5, 0.5, 0], ["Sb", "1f", 0, 0.5, 0.5], ["Se", "1g", 0.5, 0, 0.5]], "relaxed_in": "r²SCAN+rVV10", "starting_structure": "a calculated one from the Alexandria database"}, "values": {"sites": {"Sc1": {"Vzz_1e21_V_per_m2": 1.58, "asymmetry": 0.05, "isotope": "45Sc", "quadrupole_coupling_size_MHz": 8.4, "highest_NQR_line_MHz": 1.8}, "Sc2": {"Vzz_1e21_V_per_m2": -1.64, "asymmetry": 0.03, "isotope": "45Sc", "quadrupole_coupling_size_MHz": 8.73, "highest_NQR_line_MHz": 1.87}, "Bi1": {"Vzz_1e21_V_per_m2": -1.73, "asymmetry": 0.42, "Vzz_axis": "at 44° to its shortest bond (to Sc)", "isotope": "209Bi", "quadrupole_coupling_size_MHz": 17.7, "highest_NQR_line_MHz": 2.9}, "Bi2": {"Vzz_1e21_V_per_m2": 0.67, "asymmetry": 0.91, "Vzz_axis": "at 52° to its shortest bond (to Sc)", "isotope": "209Bi", "quadrupole_coupling_size_MHz": 6.82, "highest_NQR_line_MHz": 1.06}, "Sb": {"Vzz_1e21_V_per_m2": 0.58, "asymmetry": 0.64, "isotope": "121Sb", "quadrupole_coupling_size_MHz": 7.62, "highest_NQR_line_MHz": 2.14}, "Se": {"Vzz_1e21_V_per_m2": 2.06, "asymmetry": 0.38}}}, "ground_state": {"method": "r²SCAN+rVV10", "program": "dft", "energy_above_hull_meV_per_atom": 34, "magnetic_order": "none"}, "notes_on_the_results": {"notes": ["At Bi2, a coarser mesh of k-points changes the gradient by 11%.", "By Löwdin's projections, Bi1's p orbital along the axis of Vzz holds 1.36 electrons, and the two across it 1.33 each on average; Bi2's p orbital along the axis of Vzz holds 1.34 electrons, and the two across it 1.36 each on average. These counts move charge from anions to cations, so they compare only between sites with like neighbours, and to about 0.03 electron. In our tests an imbalance of under 0.2 electron followed the gradient poorly.", "At Sc1, Sc2, Sb and Se, a coarser mesh of k-points may change the gradient by up to a quarter, or by 0.04 × 10²¹ V/m² where it is small.", "Where the asymmetry is near 1, Vzz's sign and axis say little."]}, "run_times": {"this_property": ["r²SCAN+rVV10 single point with electric field gradients, 2 runs (8 atoms, 800 eV cutoff): 33 s (960 k-points) and 96 s (1,920 k-points) on 16 vCPUs (AMD EPYC).", "r²SCAN+rVV10 single point (8 atoms, 420 k-points): 16 s on 16 vCPUs (AMD EPYC).", "Together these used 39 vCPU-minutes."]}}